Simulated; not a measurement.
{"formula": "LaCu9Al2", "space_group": "I4_1/amd", "property": "relaxed structure and formation energy", "method": {"name": "r²SCAN", "program": "dft", "known_error": "On alloys and other crystals with few anions or none in our tests, it missed measured formation enthalpies by 0.05 eV per atom and volumes by 1.5% on average. Its competing phases and elements may have used any of our builds. Put on one zero, their energies agreed within 0.13 meV per atom in nine of ten, but about one magnetic run in fifty ended in another state."}, "notes": ["A learned potential took the relaxation's first steps, and DFT finished it. No distortion of lower symmetry was looked for, except any that an order of spins or orbitals brings, so the crystal may be unstable against one.", "The hull is built from a list of measured and predicted phases of these elements, in the same method. Most of those were relaxed by a learned potential and then loosely by DFT, which in a few left the potential's cell as it was.", "In our tests the cohesive energies of 22 transition metals missed by 0.4 eV per atom on average, and a compound carries its elements' errors in proportion.", "The states at the Fermi level are averaged over about 0.1 eV.", "A label such as Cu1 counts that element's sites, in the structure's order.", "The formation energy is relative to double hcp La, fcc Cu and fcc Al.", "Our list of phases has no other structure of this formula, so none was compared."], "values": {"formation_energy_eV_per_atom": -0.195, "energy_above_hull_meV_per_atom": 33, "cohesive_energy_eV_per_atom": 4.04, "band_gap_eV": 0.0, "states_at_fermi_level_per_eV_per_atom": 0.5, "unenhanced_sommerfeld_coefficient_mJ_per_K2_per_mol_of_atoms": 1.18, "density_g_per_cm3": 7.49, "volume_Å3_per_atom": 14.12, "magnetic_order": "none", "dimensions_of_bonding": 3, "is_polar": false, "nearest_neighbours_Å": {"Cu–Al": 2.47, "La–Cu": 3.21}, "neighbours": {"La": "18 Cu (8 at 3.21, 8 at 3.23 and 2 at 3.31 Å) and 4 Al at 3.54 Å", "Cu1": "4 Al at 2.66 Å, 8 Cu at 2.76 Å and 2 La at 3.31 Å", "Cu2": "2 Al at 2.47 and 2.50 Å, 8 Cu at 2.51 to 2.79 Å and 2 La at 3.21 and 3.23 Å", "Al": "10 Cu (4 at 2.47, 4 at 2.50 and 2 at 2.66 Å) and 2 La at 3.54 Å"}, "shortest_distances_of_other_pairs_Å": {"Al–Al": 3.94}, "lowest_mixture_of_other_formulas": [{"formula": "LaCu9Al4", "space_group": "I4/mcm", "share_of_atoms": 0.583, "formation_energy_eV_per_atom": -0.324, "structure_is_by_analogy": true}, {"formula": "LaCu13", "space_group": "Fm-3c", "share_of_atoms": 0.292, "formation_energy_eV_per_atom": -0.077, "structure_is_from": "the Materials Project"}, {"formula": "LaCu5", "space_group": "P6/mmm", "share_of_atoms": 0.125, "formation_energy_eV_per_atom": -0.137, "structure_is_from": "the Materials Project"}], "energy_above_that_mixture_meV_per_atom": 33}, "structure": {"origin_choice": 2, "cell": {"a": 10.116, "c": 6.624}, "sites": [["La", "4a", 0, 0.75, 0.125], ["Cu", "4b", 0, 0.25, 0.375], ["Cu", "32i", 0.1241, 0.041, 0.1855], ["Al", "8d", 0, 0, 0.5]], "relaxed_in": "r²SCAN", "before_relaxation": {"source": "a calculated one from the Alexandria database", "space_group": "I4_1/amd", "origin_choice": 2, "cell": {"a": 10.235, "c": 6.667}, "sites": [["La", "4a", 0, 0.75, 0.125], ["Cu", "4b", 0, 0.25, 0.375], ["Cu", "32i", 0.1234, 0.0416, 0.1848], ["Al", "8d", 0, 0, 0.5]]}}, "notes_on_the_results": {"notes": ["The relaxed crystal is itself among the listed phases, one built by analogy with a form of NdCu₉Al₂.", "No lower state came from starting with parallel spins."]}, "run_times": {"relaxation_and_ground_state": ["The learned potential PET-MAD, first guess at the structure, which DFT may not use (24 atoms): 15 s on 4 vCPUs (Intel Xeon).", "r²SCAN single point, 2 runs (24 atoms): 32 s (96 k-points, light settings) and 38 s (32 k-points, spin-polarised) on 4 vCPUs (Intel Xeon).", "r²SCAN single point, 3 runs (24 atoms): from 14 s to 27 s (both of those: 96 k-points, spin-polarised, light settings) on 16 vCPUs (Intel Xeon), summing to 59 s.", "r²SCAN relaxation, 2 runs (24 atoms, 4 steps): 12 s (108 k-points) and 31 s (256 k-points) on 16 vCPUs (Intel Xeon).", "r²SCAN single point with band energies (24 atoms, 160 k-points, bands at 81 k-points): 26 s on 16 vCPUs (Intel Xeon).", "Together these used 40 vCPU-minutes."]}}